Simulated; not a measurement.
{"title": "Selective deposition: binding and first reactions of SiCl₄ [silicon tetrachloride] on Si(100)-(2×1), with one H on each dimer atom", "notation": "A star marks what is bound to the surface.", "series": [{"series": "Selective deposition: SiCl₄ [silicon tetrachloride] on each surface", "what_changes": "the surface"}, {"series": "Selective deposition: each precursor on Si(100)-(2×1), with one H on each dimer atom", "what_changes": "the precursor"}], "method": {"slab": "The slab was cut from the bulk crystal, with 7 atomic layers and an H-capped back. The lowest 2 layers and their H are held. For this record DFT relaxed all but the 32 held atoms of the slab's 80 (Si₅₆H₂₄), in a periodic cell of 10.87 by 10.87 Å at 90° (1.18 nm²) that is 27.5 Å high.", "dft": "Plane-wave PAW DFT, with a cutoff of 510 eV (around which the plane waves fade out), a 2×2 mesh of k-points shifted from Γ by 0.5 and 0.5 of a step, Gaussian smearing of 0.01 eV and a dipole correction. Each gas is one molecule in a box, at the same cutoff. Structures were converged on r²SCAN+rVV10's own forces, to 0.03 eV/Å unless a doubt says otherwise, by our optimiser, in which a learned potential only chooses the next point. Each energy is then a single point with a search for lower electronic states, magnetic ones included. The values in HSE06-D3(BJ), optB88-vdW, rev-vdW-DF2 and ωB97M-V are such single points on r²SCAN+rVV10's structures, and not those methods' own minima or saddles.", "search_for_poses": "Poses of the whole molecule were proposed by the learned potential PET-MAD-S 1.6.0 and another learned potential, from 208 starts and by brief heating. DFT relaxed 6 of the lowest. The bound state is the lowest that stayed whole, of those and of the reactions' own starts, and a lower one may exist.", "search_for_reactions": "The sorts of reaction were chosen by rule, from the molecule's groups and the face's sites. Each was searched with the potential PET-MAD (PET-MAD-S 1.6, learned from r²SCAN without spin), with D3(BJ) added, from many docked starts at a few sites of each kind and from the lowest poses, by climbing from half-made bonds and by driving them. A second search with a learned potential proposed further paths. DFT followed the likeliest paths of the likeliest sorts, going by their tops and by how firmly their products are held. A product is its own path's, and a lower one may lie at another site. A saddle has a negative curvature in DFT, and was followed down on both sides. No barrier was searched for between the gas, the bound state and a path's own start. A lower path, or another reaction altogether, may exist.", "warnings": "The optimiser's points go through the program's interface for dynamics, which can warn of a trajectory's energy whenever the search jumps to an unrelated structure. A real change of electronic state at a given structure shows against its single point, and is then listed as a doubt.", "states": "All of these are r²SCAN+rVV10's, unless a key names another method. An atom's number is its place in the cell, and a bonded neighbour is any atom within about 1.3 times the sum of the covalent radii, which at a saddle can be a mere contact. Energies count from the surface before the step, with any arriving gas far away. An imaginary wavenumber is from DFT's curvature along a direction that the optimiser's model gave, so its size is a lower limit. Bader's charges are left out where their basins were doubtful, and on a slab with covalent bonds between like atoms, where their signs can mislead. Löwdin's are on another scale, and are too positive by the electrons that their orbitals miss, as their mean shows. A slab's gap and edges are those of the whole thin slab at its k-points, surface states and underside included, so they aren't the material's own. Those points omit Γ, so they can overstate even the slab's gap, and serve only to compare states. Where a molecule has no bound empty level, its LUMO is a state of its box. The dipole is the whole cell's, and is positive where its positive end is on top. Lists of vibrations hold the other atoms still, and so can give a smaller imaginary one. Positions are those of the molecule and the atoms that hold it, with the vacuum along +z."}, "known_errors": ["This method's transition states missed our check against measurements: r²SCAN+rVV10 put 18 of 19, mostly of small molecules on silicon and metals, lower against the gas than experiments do, and was off by 0.38 eV on average (76% of their mean size, or 3.7 decades in a rate at 250 °C), and rev-vdW-DF2 by 0.30 eV (59%). A second check judged r²SCAN+rVV10's mean errors by pass marks that we fixed beforehand. Its measurements are mostly of small molecules, and its desorptions mostly of weakly bound ones, near 200 K. The 55 free-energy barriers to desorption from metals were 22% off, mostly too high, which passes, but is no better than guessing one value for all (rev-vdW-DF2 was 30% off, mostly too low, and misses). Without Au and Ag r²SCAN+rVV10's error is 32%, which would miss. The 31 on bare oxides and graphite were 18% off, which passes (rev-vdW-DF2 was 29% off, and misses). The 20 prefactors of desorption were 1.5 decades off, mostly too high, which only just passes, but is no better than guessing one value for all. The 16 free-energy barriers to a first reaction on metals were 26% off, mostly too low, which misses (rev-vdW-DF2 was 26% off, mostly too low, and misses). The 14 free-energy barriers to a layer's decomposition on metals were 51% off, mostly too high, which misses, and is no better than guessing one value for all (rev-vdW-DF2 was 50% off, and misses). The worst was four times too high, in a perfect layer that left its fragments no free site, and 3 more layers gave no value. The 10 chances that a precursor reacts at a collision were 4.2 decades off, too high in 8, which misses, and is no better than guessing one value for all (rev-vdW-DF2 was 4.0 decades off, too high in 8, and misses). About half of those references are our estimates from the dose that saturates a face, whereas the calculation is for its best site. The 12 chances that H₂ or CH₄ reacts at a collision with a metal were 1.6 decades off, too high in 12, which passes (rev-vdW-DF2 was 1.0 decades off, too high in 10, and passes). The 43 full layers' densities were 27% off, which misses. On metals the outcome was right for 42 of 43 molecules that react on heating, and 18 of 27 that leave whole, which misses. Another 5 of its slowest cases hadn't ended. No rate was checked for a precursor of Mo, Ru or Hf, on a native oxide, or for any precursor on a layer.", "In r²SCAN+rVV10, 39 bound states moved by 0.02 eV on average (1% of the binding), and by 0.2 eV at most. The tops of 34 fastest reactions moved by 0.11 eV (11% of the barrier): four were lower by 0.1 to 0.5 eV, and three were higher, the worst by 0.8 and 1.2 eV. Once a slower reaction's top fell by 0.5 eV, which made it the fastest. Both searches share their potentials and their rules for sites, so they can miss the same path.", "Outside the rates, energies are electronic ones, extrapolated to no smearing, with no zero-point, thermal or entropy terms and no spin–orbit coupling. They hold for this slab and coverage, and the slab's size wasn't varied for this case.", "The face is one ideal slab, without steps, defects or impurities other than any that its description names, and it carries one such molecule in each cell.", "These are calculated steps on ideal slabs, and no forecast of whether or where a film grows, even where the methods agree. A rule that we built on such steps called 22 of 50 published cases of selective deposition rightly (44%), where always saying “no selectivity” gets 25.", "Our H-terminated Si(100) is taken to keep all its H, but a dimer's loss of H₂ costs only 2.2 eV on average in r²SCAN+rVV10. So a hot face has some bare dimers, whose reactions are left out, and can outweigh those that are given."], "doubts": ["This is the flat monohydride, whereas a wafer that was last cleaned in HF is rougher and richer in H."], "binding": {"value": {"quantity": "adsorption energy, which is negative where it binds. With its sign turned it's the barrier to desorption, if none lies in the way of adsorption", "eV": {"r²SCAN+rVV10": -0.3, "HSE06-D3(BJ)": -0.46, "optB88-vdW": -0.43, "rev-vdW-DF2": -0.3, "ωB97M-V": -0.4}, "agreement": "The slab's 5 methods with dispersion agree on the sign, and span 0.16 eV, or 53% of r²SCAN+rVV10's value."}, "relaxed_poses_above_the_lowest_in_r²SCAN+rVV10_eV": "0.00, 0.00, 0.00, 0.00, 0.00, 0.01. These are the relaxations' own energies, before any search for a lower magnetic state.", "held_by": "no bond or hydrogen bond, going by distances", "shortest_distances_Å": {"its Si to the face's H": 3.13}, "states": {"the surface alone": {"bonded_neighbours_Å": {"H77": "Si53 1.49", "H80": "Si56 1.49"}, "loewdin_charges_e": {"H77": -0.04, "H80": -0.04, "mean of all atoms": 0.04}, "gap_eV": {"r²SCAN+rVV10": 1.69, "HSE06-D3(BJ)": 2.12}, "band_edges_from_the_vacuum_eV": {"r²SCAN+rVV10": {"highest_filled": -5.24, "lowest_empty": -3.56}, "HSE06-D3(BJ)": {"highest_filled": -5.49, "lowest_empty": -3.37}}, "dipole_e_Å": 0.04}, "the free molecule": {"bonded_neighbours_Å": {"Si81": "Cl85 2.02, Cl84 2.02, Cl83 2.02, Cl82 2.02", "Cl82": "Si81 2.02", "Cl83": "Si81 2.02"}, "loewdin_charges_e": {"Si81": 1.19, "Cl82": -0.2, "Cl83": -0.2, "mean of all atoms": 0.08}, "homo_lumo_gap_eV": {"r²SCAN+rVV10": 7.08, "HSE06-D3(BJ)": 7.89}}, "the bound molecule": {"bonded_neighbours_Å": {"H77": "Si53 1.49", "H80": "Si56 1.49", "Si81": "Cl84 2.02, Cl85 2.02, Cl83 2.03, Cl82 2.03", "Cl82": "Si81 2.03", "Cl83": "Si81 2.03"}, "loewdin_charges_e": {"H77": -0.07, "H80": -0.07, "Si81": 1.17, "Cl82": -0.19, "Cl83": -0.19, "mean of all atoms": 0.04}, "gap_eV": {"r²SCAN+rVV10": 1.68, "HSE06-D3(BJ)": 2.12}, "dipole_e_Å": 0.06}}, "vibrations": {"method": "r²SCAN+rVV10, harmonic, with imaginary wavenumbers written as negative", "moving_atoms": "Cl4Si", "zero_point_energy_less_the_reactants_eV": 0.01, "wavenumbers_per_cm": [610, 607, 600, 414, 219, 216, 215, 152, 145, 53, 49, 42, 24, 14, 4]}, "positions_Å": "Si53 -3.25 5.97 14.94; Si56 0.54 2.18 14.94; H77 -2.93 5.65 16.35; H80 0.21 2.51 16.35; Si81 -1.34 4.06 18.59; Cl82 -0.18 5.26 17.44; Cl83 -2.54 2.90 17.44; Cl84 -0.16 2.88 19.72; Cl85 -2.50 5.22 19.78"}, "reactions": [{"sort": "a swap of its Cl for the hydrogen of the face's Si–H", "equation": "Si–H* + SiCl₄ → Si–Cl* + SiHCl₃", "reacting_bonds": {"where_the_path's_search_began": "at a SiH bonded to three Si", "bonds_to_form": ["Si55–Cl82", "Si81–H79"], "bonds_to_break": ["Si55–H79"], "bonds_free_to_break_or_stay": ["Si81–Cl82"]}, "outcome": "One saddle was found on the path.", "values": [{"quantity": "barrier, from the bound molecule to the highest saddle", "eV": {"r²SCAN+rVV10": 1.65, "HSE06-D3(BJ)": 1.56, "optB88-vdW": 1.56, "rev-vdW-DF2": 1.51, "ωB97M-V": 1.77}, "agreement": "The slab's 5 methods with dispersion span 0.26 eV, or 16% of r²SCAN+rVV10's value."}, {"quantity": "energy of the highest saddle, from the reactants apart", "eV": {"r²SCAN+rVV10": 1.35, "HSE06-D3(BJ)": 1.1, "optB88-vdW": 1.13, "rev-vdW-DF2": 1.22, "ωB97M-V": 1.37}, "agreement": "The slab's 5 methods with dispersion agree on the sign, and span 0.27 eV, or 20% of r²SCAN+rVV10's value."}, {"quantity": "reaction energy with all the products on the surface, from the reactants apart", "eV": {"r²SCAN+rVV10": -0.35, "HSE06-D3(BJ)": -0.54, "optB88-vdW": -0.53, "rev-vdW-DF2": -0.39, "ωB97M-V": -0.44}, "agreement": "The slab's 5 methods with dispersion agree on the sign, and span 0.19 eV, or 54% of r²SCAN+rVV10's value."}, {"quantity": "reaction energy with the by-product in the gas, from the reactants apart", "eV": {"r²SCAN+rVV10": -0.06, "HSE06-D3(BJ)": -0.13, "optB88-vdW": -0.15, "rev-vdW-DF2": -0.12, "ωB97M-V": -0.08}, "agreement": "The slab's 5 methods with dispersion agree on the sign, and span 0.09 eV, about a value near zero."}, {"quantity": "desorption energy of the by-product, which includes the surface's relaxation afterwards, with no barrier searched for", "eV": {"r²SCAN+rVV10": 0.29, "HSE06-D3(BJ)": 0.41, "optB88-vdW": 0.39, "rev-vdW-DF2": 0.28, "ωB97M-V": 0.36}, "agreement": "The slab's 5 methods with dispersion agree on the sign, and span 0.13 eV, or 45% of r²SCAN+rVV10's value."}], "states": [{"state": "the path's start", "is": "a minimum", "energy_eV": -0.29, "lengths_Å": {"Si55–Cl82": 4.56, "Si81–H79": 3.05, "Si55–H79": 1.49, "Si81–Cl82": 2.02}, "bonded_neighbours_Å": {"Si55": "H79 1.49, Si47 2.35, Si42 2.35, Si54 2.40", "H79": "Si55 1.49", "Si81": "Cl85 2.02, Cl82 2.02, Cl83 2.03, Cl84 2.03", "Cl82": "Si81 2.02"}, "loewdin_charges_e": {"Si55": 0.16, "H79": -0.07, "Si81": 1.17, "Cl82": -0.2, "mean of all atoms": 0.04}, "gap_eV": {"r²SCAN+rVV10": 1.68, "HSE06-D3(BJ)": 2.12}, "dipole_e_Å": 0.06}, {"state": "the saddle", "is": "a saddle", "energy_eV": 1.35, "lengths_Å": {"Si55–Cl82": 2.36, "Si81–H79": 1.59, "Si55–H79": 1.86, "Si81–Cl82": 2.23}, "angles_deg": {"H79–Si55–Cl82": 70, "Si81–Cl82–Si55": 85, "Si55–H79–Si81": 127, "Cl82–Si81–H79": 78}, "imaginary_wavenumber_per_cm": 123, "bonded_neighbours_Å": {"Si55": "H79 1.86, Cl82 2.36, Si42 2.37, Si47 2.37, Si54 2.44", "H79": "Si81 1.59, Si55 1.86", "Si81": "H79 1.59, Cl84 2.08, Cl83 2.08, Cl85 2.09, Cl82 2.23", "Cl82": "Si81 2.23, Si55 2.36"}, "loewdin_charges_e": {"Si55": 0.33, "H79": -0.17, "Si81": 1.05, "Cl82": -0.12, "mean of all atoms": 0.04}, "gap_eV": {"r²SCAN+rVV10": 1.62, "HSE06-D3(BJ)": 2.06}, "dipole_e_Å": -0.35}, {"state": "the path's end", "is": "a minimum", "energy_eV": -0.35, "lengths_Å": {"Si55–Cl82": 2.09, "Si81–H79": 1.47, "Si55–H79": 4.43, "Si81–Cl82": 4.03}, "bonded_neighbours_Å": {"Si55": "Cl82 2.09, Si47 2.35, Si42 2.35, Si54 2.41", "H79": "Si81 1.47", "Si81": "H79 1.47, Cl83 2.03, Cl85 2.03, Cl84 2.04", "Cl82": "Si55 2.09"}, "loewdin_charges_e": {"Si55": 0.37, "H79": -0.1, "Si81": 1.06, "Cl82": -0.24, "mean of all atoms": 0.04}, "gap_eV": {"r²SCAN+rVV10": 1.66, "HSE06-D3(BJ)": 2.1}, "dipole_e_Å": -0.22}, {"state": "the surface after the step", "is": "a minimum", "lengths_Å": {"Si55–Cl82": 2.08}, "bonded_neighbours_Å": {"Si55": "Cl82 2.08, Si47 2.35, Si42 2.35, Si54 2.41", "Cl82": "Si55 2.08"}, "loewdin_charges_e": {"Si55": 0.37, "Cl82": -0.25, "mean of all atoms": 0.04}, "gap_eV": {"r²SCAN+rVV10": 1.67, "HSE06-D3(BJ)": 2.1}, "band_edges_from_the_vacuum_eV": {"r²SCAN+rVV10": {"highest_filled": -5.45, "lowest_empty": -3.78}, "HSE06-D3(BJ)": {"highest_filled": -5.7, "lowest_empty": -3.61}}, "dipole_e_Å": -0.1}, {"state": "the leaving gas", "is": "a molecule of SiHCl₃", "lengths_Å": {"Si81–H79": 1.47}, "bonded_neighbours_Å": {"H79": "Si81 1.47", "Si81": "H79 1.47, Cl85 2.03, Cl83 2.03, Cl84 2.03"}, "loewdin_charges_e": {"H79": -0.08, "Si81": 1.09, "mean of all atoms": 0.07}, "homo_lumo_gap_eV": {"r²SCAN+rVV10": 7.45, "HSE06-D3(BJ)": 8.21}}], "vibrations_at_its_top": {"method": "r²SCAN+rVV10, harmonic, with imaginary wavenumbers written as negative", "moving_atoms": "HCl4Si2", "zero_point_energy_less_the_reactants_eV": 0.01, "wavenumbers_per_cm": [1590, 1149, 961, 554, 513, 458, 372, 341, 307, 263, 248, 225, 218, 105, 94, 87, 80, 49, 42, 30, -111]}, "positions_Å": {"the saddle": "Si42 6.86 9.42 13.75; Si47 9.61 12.17 13.75; Si54 10.43 8.60 14.86; Si55 8.70 10.32 14.93; H79 7.52 11.51 15.75; Si81 7.30 11.72 17.30; Cl82 8.88 10.14 17.28; Cl83 7.98 13.67 17.04; Cl84 5.36 11.05 17.04; Cl85 7.29 11.74 19.39", "the surface after the step": "Si42 6.86 9.43 13.71; Si47 9.59 12.16 13.71; Si54 10.37 8.66 14.94; Si55 8.66 10.36 14.91; Cl82 8.12 10.91 16.84"}}, {"sort": "exchange of its Cl with the face's Si–H", "equation": "Si–H* + SiCl₄ → Si–SiCl₃* + HCl", "reacting_bonds": {"where_the_path's_search_began": "at a SiH bonded to three Si, with that group's own hydrogen", "bonds_to_form": ["H75–Cl82", "Si81–Si51"], "bonds_to_break": ["Si51–H75", "Si81–Cl82"]}, "outcome": "Two saddles were found on the path.", "doubts": ["Some of these results are doubtful; see the notes after them."], "values": [{"quantity": "barrier, from the bound molecule to the highest saddle", "eV": {"r²SCAN+rVV10": 2.02, "HSE06-D3(BJ)": 1.98, "optB88-vdW": 1.88, "rev-vdW-DF2": 1.84, "ωB97M-V": 2.2}, "agreement": "The slab's 5 methods with dispersion span 0.36 eV, or 18% of r²SCAN+rVV10's value."}, {"quantity": "energy of the highest saddle, from the reactants apart", "eV": {"r²SCAN+rVV10": 1.72, "HSE06-D3(BJ)": 1.53, "optB88-vdW": 1.46, "rev-vdW-DF2": 1.54, "ωB97M-V": 1.8}, "agreement": "The slab's 5 methods with dispersion agree on the sign, and span 0.34 eV, or 20% of r²SCAN+rVV10's value."}, {"quantity": "largest rise to a saddle on the path itself, between the two states that give it in r²SCAN+rVV10", "definition": "The energy of saddle 2 less that of intermediate 1. It's the path's largest rise from a minimum to a later saddle. It isn't that of the equation as written, since other bonds have changed too (in intermediate 1, H75–Si81 formed).", "eV": {"r²SCAN+rVV10": 2.07, "HSE06-D3(BJ)": 2.07, "optB88-vdW": 2.0, "rev-vdW-DF2": 1.94, "ωB97M-V": 2.24}, "agreement": "The slab's 5 methods with dispersion span 0.30 eV, or 14% of r²SCAN+rVV10's value."}, {"quantity": "reaction energy with all the products on the surface, from the reactants apart", "eV": {"r²SCAN+rVV10": 0.3, "HSE06-D3(BJ)": -0.04, "optB88-vdW": 0.08, "rev-vdW-DF2": 0.17, "ωB97M-V": 0.23}, "agreement": "The slab's 5 methods with dispersion disagree on the sign, and span 0.34 eV, or 113% of r²SCAN+rVV10's value."}, {"quantity": "reaction energy with the by-product in the gas, from the reactants apart", "eV": {"r²SCAN+rVV10": 0.47, "HSE06-D3(BJ)": 0.18, "optB88-vdW": 0.31, "rev-vdW-DF2": 0.35, "ωB97M-V": 0.41}, "agreement": "The slab's 5 methods with dispersion agree on the sign, and span 0.29 eV, or 62% of r²SCAN+rVV10's value."}, {"quantity": "desorption energy of the by-product, which includes the surface's relaxation afterwards, with no barrier searched for", "eV": {"r²SCAN+rVV10": 0.17, "HSE06-D3(BJ)": 0.21, "optB88-vdW": 0.22, "rev-vdW-DF2": 0.18, "ωB97M-V": 0.18}, "agreement": "The slab's 5 methods with dispersion agree on the sign, and span 0.05 eV, or 29% of r²SCAN+rVV10's value."}], "notes": ["Where two minima follow each other on the path, the saddle between them wasn't located. They can differ in conformation or in bonding."], "states": [{"state": "saddle 2", "is": "a saddle", "energy_eV": 1.72, "lengths_Å": {"H75–Cl82": 1.97, "Si81–Si51": 2.77, "Si51–H75": 1.76, "Si81–Cl82": 3.05}, "angles_deg": {"Si51–H75–Cl82": 134, "Si81–Cl82–H75": 29, "H75–Si51–Si81": 34, "Cl82–Si81–Si51": 72}, "imaginary_wavenumber_per_cm": 459, "bonded_neighbours_Å": {"Si51": "H75 1.76, Si43 2.34, Si46 2.35, Si56 2.40, Si81 2.77", "H75": "Si81 1.63, Si51 1.76", "Si81": "H75 1.63, Cl85 2.02, Cl84 2.02, Cl83 2.05, Si51 2.77", "Cl82": "none"}, "loewdin_charges_e": {"Si51": 0.19, "H75": 0.03, "Si81": 1.06, "Cl82": -0.52, "mean of all atoms": 0.04}, "gap_eV": {"r²SCAN+rVV10": 1.52, "HSE06-D3(BJ)": 1.96}, "dipole_e_Å": -0.08}, {"state": "the path's end", "is": "a minimum", "energy_eV": 0.3, "lengths_Å": {"H75–Cl82": 1.29, "Si81–Si51": 2.32, "Si51–H75": 4.88, "Si81–Cl82": 4.57}, "bonded_neighbours_Å": {"Si51": "Si81 2.32, Si46 2.36, Si43 2.36, Si56 2.41", "H75": "Cl82 1.29", "Si81": "Cl84 2.04, Cl83 2.05, Cl85 2.07, Si51 2.32", "Cl82": "H75 1.29"}, "loewdin_charges_e": {"Si51": -0.02, "H75": 0.25, "Si81": 0.92, "Cl82": -0.2, "mean of all atoms": 0.04}, "gap_eV": {"r²SCAN+rVV10": 1.69, "HSE06-D3(BJ)": 2.12}, "dipole_e_Å": -0.26}, {"state": "the surface after the step", "is": "a minimum", "lengths_Å": {"Si81–Si51": 2.32}, "bonded_neighbours_Å": {"Si51": "Si81 2.32, Si46 2.36, Si43 2.36, Si56 2.41", "Si81": "Cl84 2.05, Cl85 2.05, Cl83 2.05, Si51 2.32"}, "loewdin_charges_e": {"Si51": -0.02, "Si81": 0.93, "mean of all atoms": 0.04}, "gap_eV": {"r²SCAN+rVV10": 1.69, "HSE06-D3(BJ)": 2.12}, "band_edges_from_the_vacuum_eV": {"r²SCAN+rVV10": {"highest_filled": -5.6, "lowest_empty": -3.9}, "HSE06-D3(BJ)": {"highest_filled": -5.86, "lowest_empty": -3.74}}, "dipole_e_Å": -0.19}], "notes_on_the_results": {"doubts": ["Its path passes through a neutral SiHCl₃ with no bond to the face, and then climbs 2.07 eV. That molecule may desorb first, so this rate is an upper limit.", "By intermediate 1, H75–Si81 formed too. The energies include that."]}}, {"sort": "scission of its Si–Cl bond", "equation": "SiCl₄ → SiCl₃* + Cl*, opening one of the face's Si–Si bonds", "reacting_bonds": {"where_the_path's_search_began": "with the molecule's Si brought to a SiH bonded to three Si, and its Cl to a SiH bonded to three Si, across the bond between those", "bonds_to_form": ["Si81–Si49", "Cl83–Si52"], "bonds_to_break": ["Si81–Cl83", "Si49–Si52"]}, "outcome": "Three saddles were found on the path.", "doubts": ["Some of these results are doubtful; see the notes after them."], "values": [{"quantity": "barrier, from the bound molecule to the highest saddle", "eV": {"r²SCAN+rVV10": 2.11, "HSE06-D3(BJ)": 2.07, "optB88-vdW": 2.0, "rev-vdW-DF2": 1.93, "ωB97M-V": 2.35}, "agreement": "The slab's 5 methods with dispersion span 0.42 eV, or 20% of r²SCAN+rVV10's value."}, {"quantity": "energy of the highest saddle, from the reactants apart", "eV": {"r²SCAN+rVV10": 1.81, "HSE06-D3(BJ)": 1.62, "optB88-vdW": 1.57, "rev-vdW-DF2": 1.63, "ωB97M-V": 1.95}, "agreement": "The slab's 5 methods with dispersion agree on the sign, and span 0.38 eV, or 21% of r²SCAN+rVV10's value."}, {"quantity": "reaction energy with all the products on the surface, from the reactants apart", "eV": {"r²SCAN+rVV10": -0.14, "HSE06-D3(BJ)": -0.41, "optB88-vdW": -0.4, "rev-vdW-DF2": -0.22, "ωB97M-V": -0.31}, "agreement": "The slab's 5 methods with dispersion agree on the sign, and span 0.27 eV, or 193% of r²SCAN+rVV10's value."}], "states": [{"state": "saddle 1", "is": "a saddle", "energy_eV": 1.81, "lengths_Å": {"Si81–Si49": 2.53, "Cl83–Si52": 3.45, "Si81–Cl83": 2.21, "Si49–Si52": 2.4}, "angles_deg": {"Cl83–Si81–Si49": 83, "Si52–Si49–Si81": 112, "Si81–Cl83–Si52": 90, "Si49–Si52–Cl83": 62}, "imaginary_wavenumber_per_cm": 579, "bonded_neighbours_Å": {"Si49": "H73 1.56, Si41 2.33, Si52 2.40, Si48 2.53, Si81 2.53", "Si52": "H76 1.48, Si43 2.35, Si44 2.36, Si49 2.40", "Si81": "Cl84 2.06, Cl85 2.07, Cl83 2.21, Cl82 2.22, Si49 2.53", "Cl83": "Si81 2.21"}, "loewdin_charges_e": {"Si49": 0.15, "Si52": 0.2, "Si81": 0.97, "Cl83": -0.33, "mean of all atoms": 0.04}, "gap_eV": {"r²SCAN+rVV10": 1.68, "HSE06-D3(BJ)": 2.12}, "dipole_e_Å": -0.58}, {"state": "the path's end", "is": "a minimum", "energy_eV": -0.14, "lengths_Å": {"Si81–Si49": 2.34, "Cl83–Si52": 2.07, "Si81–Cl83": 3.65, "Si49–Si52": 4.44}, "bonded_neighbours_Å": {"Si49": "H73 1.51, Si81 2.34, Si41 2.35, Si48 2.36", "Si52": "H76 1.49, Cl83 2.07, Si43 2.34, Si44 2.34", "Si81": "Cl84 2.04, Cl85 2.06, Cl82 2.06, Si49 2.34", "Cl83": "Si52 2.07"}, "loewdin_charges_e": {"Si49": 0.09, "Si52": 0.48, "Si81": 0.93, "Cl83": -0.24, "mean of all atoms": 0.04}, "gap_eV": {"r²SCAN+rVV10": 1.74, "HSE06-D3(BJ)": 2.17}, "dipole_e_Å": -0.23}], "notes_on_the_results": {"doubts": ["By intermediate 1, Si48–Si49 parted too. The energies include that."]}}], "rates": {"about": "Rates are by transition-state theory, from each named method's energies on r²SCAN+rVV10's structures, with a value for each temperature. The spread is the range of the methods' logarithms. rev-vdW-DF2 and optB88-vdW are close kin, so their agreement shows little. Gases are ideal, with their translation, rigid rotation, symmetry number and spin. Calculated vibrations are r²SCAN+rVV10's harmonic ones, of the whole molecule and of the surface's light atoms that it engages. A small imaginary one counts as real, and any under 50 cm⁻¹ is raised to that. Estimated vibrations come from a rule of ours, which turns a gas's rigid motions into soft vibrations and is fitted to calculated ones, so their prefactors are only typical ones. On 919 calculated states, most of them outside that fit, it misses the free energy's thermal part by 12% on average (about 13-fold in a rate at 280 °C), and by far more with bulky ligands, so it's shifted to match a like calculated state where there is one. Every site is taken to cover 0.2 nm², to match the calculated one, to ignore its neighbours and to trap each molecule that strikes it while it's empty. Desorption follows from that by detailed balance. “At once” marks a constant over kT/h, about 10¹³ s⁻¹, where this theory fails and no spread is given. A reaction's rate is how fast an unreacted site is converted for good, if that were its only reaction. A product can fall back until its by-product leaves, or until a further step uses it up, which is assumed to take a second. Only the time that a site spends unreacted is counted, so a rate can exceed that step's. The rate includes the wait for a molecule, so it can't exceed the collisions, and methods that all reach that limit may still differ on the barrier. Tunnelling, other conformers and a weakly bound molecule's free gliding are left out, so the spread isn't the whole error. These are single steps on an ideal face, and not rates of growth.", "celsius": [150, 250, 350, 450], "gas_pressure_Pa": 10, "log10_collisions_with_a_site_per_second": [4.3, 4.2, 4.2, 4.2], "the_whole_molecule": {"vibrations": "calculated", "entropy_of_adsorption_J_per_mol_K_at_250_C_and_1_bar": -145, "desorption": {"log10_rate_constant_per_second": {"r²SCAN+rVV10": ["at once", "at once", "at once", "at once"], "rev-vdW-DF2": ["at once", "at once", "at once", "at once"], "optB88-vdW": [11.9, 12.6, 13.1, "at once"], "HSE06-D3(BJ)": [11.5, 12.3, 12.8, 13.2], "ωB97M-V": [12.1, 12.8, "at once", "at once"]}}, "log10_share_of_sites_taken_if_it_did_not_react": {"r²SCAN+rVV10": [-9.1, -9.6, -9.9, -10.1], "rev-vdW-DF2": [-9.1, -9.6, -9.9, -10.1], "optB88-vdW": [-7.6, -8.4, -8.9, -9.2], "HSE06-D3(BJ)": [-7.2, -8.1, -8.6, -9.0], "ωB97M-V": [-7.9, -8.6, -9.1, -9.4], "spread": [1.9, 1.5, 1.3, 1.1]}}, "reactions": [{"equation": "Si–H* + SiCl₄ → Si–Cl* + SiHCl₃", "vibrations": "calculated", "over_its_transition_state_from_the_bound_molecule": {"log10_prefactor_per_second_at_250_C": 12.0, "arrhenius_activation_energy_eV_at_250_C": {"r²SCAN+rVV10": 1.64, "rev-vdW-DF2": 1.51, "optB88-vdW": 1.55, "HSE06-D3(BJ)": 1.55, "ωB97M-V": 1.76}, "log10_rate_constant_per_second": {"r²SCAN+rVV10": [-7.5, -3.8, -1.3, 0.6], "rev-vdW-DF2": [-5.9, -2.5, -0.2, 1.5], "optB88-vdW": [-6.5, -2.9, -0.5, 1.2], "HSE06-D3(BJ)": [-6.4, -2.9, -0.5, 1.2], "ωB97M-V": [-9.0, -5.0, -2.3, -0.3], "spread": [3.1, 2.5, 2.1, 1.8]}}, "log10_reverse_rate_constant_per_second": {"r²SCAN+rVV10": [-8.4, -4.6, -2.0, -0.1], "rev-vdW-DF2": [-7.3, -3.7, -1.3, 0.5], "optB88-vdW": [-8.0, -4.3, -1.8, 0.1], "HSE06-D3(BJ)": [-7.7, -4.0, -1.5, 0.3], "ωB97M-V": [-9.8, -5.7, -2.9, -0.9], "spread": [2.5, 2.0, 1.6, 1.4]}, "desorption_of_its_by_product": {"log10_rate_constant_per_second": {"r²SCAN+rVV10": ["at once", "at once", "at once", "at once"], "rev-vdW-DF2": ["at once", "at once", "at once", "at once"], "optB88-vdW": [12.7, "at once", "at once", "at once"], "HSE06-D3(BJ)": [12.5, "at once", "at once", "at once"], "ωB97M-V": ["at once", "at once", "at once", "at once"]}}, "log10_chance_that_a_colliding_molecule_reacts_before_it_leaves": {"r²SCAN+rVV10": [-21.0, -17.7, -15.4, -13.7], "rev-vdW-DF2": [-19.3, -16.3, -14.3, -12.8], "optB88-vdW": [-18.3, -15.5, -13.6, -12.2], "HSE06-D3(BJ)": [-18.0, -15.2, -13.4, -12.0], "ωB97M-V": [-21.2, -17.8, -15.5, -13.8], "spread": [3.2, 2.6, 2.1, 1.8]}, "log10_rate_per_site_per_second_if_it_were_the_only_reaction": {"r²SCAN+rVV10": [-16.7, -13.4, -11.2, -9.6], "rev-vdW-DF2": [-15.0, -12.1, -10.1, -8.6], "optB88-vdW": [-14.0, -11.3, -9.4, -8.0], "HSE06-D3(BJ)": [-13.7, -11.0, -9.1, -7.8], "ωB97M-V": [-16.9, -13.6, -11.3, -9.7], "spread": [3.2, 2.6, 2.2, 1.9]}}, {"equation": "Si–H* + SiCl₄ → Si–SiCl₃* + HCl", "vibrations": "calculated and estimated", "over_its_transition_state_from_the_bound_molecule": {"log10_prefactor_per_second_at_250_C": 12.0, "log10_rate_constant_per_second": {"r²SCAN+rVV10": [-11.3, -6.9, -3.8, -1.6], "rev-vdW-DF2": [-9.2, -5.1, -2.4, -0.4], "optB88-vdW": [-9.7, -5.5, -2.7, -0.7], "HSE06-D3(BJ)": [-10.9, -6.5, -3.5, -1.4], "ωB97M-V": [-13.5, -8.6, -5.3, -2.9], "spread": [4.3, 3.5, 2.9, 2.5]}}, "log10_rate_per_site_per_second_if_it_were_the_only_reaction": {"r²SCAN+rVV10": [-20.4, -16.5, -13.7, -11.8], "rev-vdW-DF2": [-18.3, -14.7, -12.3, -10.5], "optB88-vdW": [-17.3, -13.9, -11.6, -9.9], "HSE06-D3(BJ)": [-18.1, -14.6, -12.2, -10.4], "ωB97M-V": [-21.3, -17.2, -14.4, -12.3], "spread": [4.0, 3.3, 2.8, 2.4]}}, {"equation": "SiCl₄ → SiCl₃* + Cl*, opening one of the face's Si–Si bonds", "vibrations": "calculated and estimated", "over_its_transition_state_from_the_bound_molecule": {"log10_prefactor_per_second_at_250_C": 12.0, "log10_rate_constant_per_second": {"r²SCAN+rVV10": [-13.0, -8.2, -5.0, -2.6], "rev-vdW-DF2": [-10.8, -6.5, -3.5, -1.4], "optB88-vdW": [-11.7, -7.2, -4.1, -1.9], "HSE06-D3(BJ)": [-12.6, -7.9, -4.7, -2.4], "ωB97M-V": [-15.9, -10.5, -6.9, -4.3], "spread": [5.1, 4.0, 3.4, 2.9]}}, "log10_rate_per_site_per_second_if_it_were_the_only_reaction": {"r²SCAN+rVV10": [-22.1, -17.9, -14.9, -12.8], "rev-vdW-DF2": [-19.9, -16.1, -13.4, -11.7], "optB88-vdW": [-19.3, -15.5, -13.0, -11.1], "HSE06-D3(BJ)": [-19.8, -16.0, -13.3, -11.4], "ωB97M-V": [-23.7, -19.1, -16.0, -13.7], "spread": [4.4, 3.6, 3.0, 2.6]}}]}, "run_times": ["placing of the adsorbate's starts, by geometry alone: 3 s on 4 vCPUs (AMD EPYC).", "relaxations with a learned potential, and not DFT, 2 runs (85 atoms): 2 to 21 s each on one shared H100.", "anneals by molecular dynamics, and relaxations with a learned potential, and not DFT, 4 runs (80 to 85 atoms): 46 to 67 s each on one shared H100.", "search for poses with the learned potential PET-MAD-S 1.6.0 and D3 (85 atoms): 955 s on 16 vCPUs (AMD EPYC).", "r²SCAN+rVV10 relaxation, with the learned potential PET-MAD choosing the steps, 14 runs (80 to 85 atoms): 33 to 267 s each on 16 vCPUs (AMD EPYC, Intel Xeon).", "r²SCAN+rVV10 single point, with a search for lower electronic states, 25 runs (80 to 85 atoms): 43 to 230 s each on 16 vCPUs (AMD EPYC, Intel Xeon).", "r²SCAN+rVV10 relaxation of a molecule in the DFT code, with the learned potential PET-MAD choosing the steps, 3 runs (2 to 5 atoms): 15 to 65 s each on 8 vCPUs (AMD EPYC, Intel Xeon).", "r²SCAN+rVV10 single point of a molecule in the DFT code, with a search for lower electronic states, 3 runs (2 to 5 atoms): 18 to 65 s each on 8 vCPUs (AMD EPYC, Intel Xeon).", "search for the step's paths with the learned potential PET-MAD and D3(BJ), 3 runs (85 atoms): 975 to 4,294 s each on 16 vCPUs (AMD EPYC, Intel Xeon).", "first guesses at the step's saddles with the learned potential PET-MAD and D3(BJ), 3 runs (85 atoms): 207 to 374 s each on 16 vCPUs (AMD EPYC, Intel Xeon).", "searches for saddles and their ends with a learned potential, and not DFT, 9 runs (85 atoms): 10 to 388 s each on one shared H100.", "turning groups about their bonds, with no energies, 3 runs: 2 to 3 s each on 4 vCPUs (AMD EPYC).", "checks of the proposed structures with the learned potential PET-MAD and D3(BJ), 3 runs (85 atoms): 44 to 52 s each on 8 vCPUs (Intel Xeon).", "r²SCAN+rVV10 search for saddles and their ends in the DFT code, with the learned potential PET-MAD choosing the steps, 3 runs (85 atoms): 616 to 653 s each on 32 vCPUs (AMD EPYC, Intel Xeon).", "rev-vdW-DF2 single point of a molecule in the DFT code, with a search for lower electronic states, 3 runs (2 to 5 atoms): 26 to 54 s each on 8 vCPUs (AMD EPYC, Intel Xeon).", "optB88-vdW single point of a molecule in the DFT code, with a search for lower electronic states, 3 runs (2 to 5 atoms): 21 to 53 s each on 8 vCPUs (AMD EPYC, Intel Xeon).", "HSE06-D3(BJ) single point of a molecule in the DFT code, with a search for lower electronic states, 3 runs (2 to 5 atoms): 29 to 63 s each on 8 vCPUs (AMD EPYC, Intel Xeon).", "ωB97M-V single point of a molecule in the DFT code, with a search for lower electronic states, 3 runs (2 to 5 atoms): 35 to 231 s each on 8 vCPUs (AMD EPYC, Intel Xeon).", "rev-vdW-DF2 single point, with a search for lower electronic states, 2 runs (80 to 85 atoms): 33 to 141 s each on 16 vCPUs (AMD EPYC, Intel Xeon).", "optB88-vdW single point, with a search for lower electronic states, 2 runs (80 to 85 atoms): 29 to 127 s each on 16 vCPUs (AMD EPYC, Intel Xeon).", "HSE06-D3(BJ) single point, with a search for lower electronic states (80 atoms): 22 s on one H200.", "ωB97M-V single point, with a search for lower electronic states (80 atoms): 34 s on one H200.", "rev-vdW-DF2 single points on 4 structures in the DFT code, with a search for lower electronic states (85 atoms): 133 s on 16 vCPUs (AMD EPYC).", "optB88-vdW single points on 4 structures in the DFT code, with a search for lower electronic states (85 atoms): 154 s on 16 vCPUs (AMD EPYC).", "HSE06-D3(BJ) single points on 4 structures in the DFT code, with a search for lower electronic states (85 atoms): 2,083 s on 16 vCPUs (Intel Xeon).", "ωB97M-V single points on 4 structures in the DFT code, with a search for lower electronic states (85 atoms): 4,446 s on 16 vCPUs (AMD EPYC).", "rev-vdW-DF2 single points on 6 structures in the DFT code, with a search for lower electronic states (85 atoms): 197 s on 16 vCPUs (AMD EPYC).", "optB88-vdW single points on 6 structures in the DFT code, with a search for lower electronic states (85 atoms): 262 s on 16 vCPUs (AMD EPYC).", "HSE06-D3(BJ) single points on 6 structures in the DFT code, with a search for lower electronic states (85 atoms): 3,032 s on 16 vCPUs (Intel Xeon).", "ωB97M-V single points on 6 structures in the DFT code, with a search for lower electronic states (85 atoms): 13,052 s on 16 vCPUs (Intel Xeon).", "r²SCAN+rVV10 search for saddles and their ends in the DFT code, with the learned potential PET-MAD choosing the steps, 2 runs (85 atoms): 528 to 943 s each on 16 vCPUs (AMD EPYC, Intel Xeon).", "rev-vdW-DF2 single points on 5 structures in the DFT code, with a search for lower electronic states (85 atoms): 207 s on 16 vCPUs (AMD EPYC).", "optB88-vdW single points on 5 structures in the DFT code, with a search for lower electronic states (85 atoms): 233 s on 16 vCPUs (AMD EPYC).", "HSE06-D3(BJ) single points on 5 structures in the DFT code, with a search for lower electronic states (85 atoms): 2,599 s on 16 vCPUs (Intel Xeon).", "ωB97M-V single points on 5 structures in the DFT code, with a search for lower electronic states (85 atoms): 10,991 s on 16 vCPUs (Intel Xeon).", "r²SCAN+rVV10 force constants by finite differences in the DFT code, 5 runs (80 to 85 atoms): 83 to 1,340 s each on 16 vCPUs (AMD EPYC, Intel Xeon).", "r²SCAN+rVV10 force constants by finite differences in the DFT code, 2 runs (5 atoms): 88 to 143 s each on 8 vCPUs (AMD EPYC, Intel Xeon).", "HSE06-D3(BJ) single point, with a search for lower electronic states (85 atoms): 610 s on 16 vCPUs (Intel Xeon).", "ωB97M-V single point, with a search for lower electronic states (85 atoms): 2,402 s on 16 vCPUs (Intel Xeon)."]}